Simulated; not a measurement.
{"formula": "Cd7P10", "space_group": "Fdd2", "property": "orbital make-up of the electronic states", "method": {"name": "r²SCAN, with Löwdin's projections of the states", "program": "our DFT code", "known_error": "In our tests on 61 crystals, our DFT code and VASP agreed within 0.05 eV on a centre and 1 point on a share nine times in ten, but another choice of orbitals often changes a share by 10 to 60% of itself, and typically moves a centre by 0.1 eV, or by 0.3 for an early metal's d and 0.7 for a metal's p."}, "notes": ["Our DFT code projects the states on free atoms' orbitals, made orthogonal by Löwdin's method, and our own script averages over energy, so counts and shares are approximate.", "A shell's centre is the mean energy of the middle 80% of its filled states, over all its element's atoms, and its marks are the means around their 10% and 90% points. Its count includes its share of the bonds, so a formally empty shell has one too.", "In our tests against measurement (in arXiv:1505.05245 and arXiv:2007.11150), r²SCAN put the d states of Zn and Cd 1.6 to 3.2 eV too high.", "Energies are from the valence-band top, and states are counted down to −17 eV. A shell may have gaps between its marks, so its centre is a mean and needn't be a level. Weight in a distant band can pull a mark far out, and the centre too.", "The shares of the highest filled and the lowest empty state are means over any states that are degenerate with them. Those within 0.3 eV can differ, since a flatter band nearby can outweigh that state.", "The remaining notes are on the crystal's structure and ground state.", "The gap in r²SCAN is typically 20 to 30% too narrow, by our tests."], "caution": "Some of these results are doubtful; see the notes after them.", "structure": {"cell": {"a": 23.102, "b": 27.709, "c": 4.645}, "sites": [["Cd", "8a", 0, 0, 0], ["Cd", "16b", 0.0029, 0.201, 0.4763], ["Cd", "16b", 0.117, 0.2879, 0.6587], ["Cd", "16b", 0.1192, 0.4184, 0.2796], ["P", "16b", 0.0338, 0.1339, 0.8369], ["P", "16b", 0.0367, 0.0642, 0.6321], ["P", "16b", 0.0417, 0.4365, 0.8641], ["P", "16b", 0.0445, 0.3701, 0.6096], ["P", "16b", 0.0822, 0.2484, 0.1998]], "relaxed_in": "r²SCAN", "starting_structure": "a measured one from the Crystallography Open Database"}, "values": {"filled_shells": {"Cd 4d": {"electrons_per_atom": 10.0, "centre_eV": -8.49, "lower_mark_eV": -8.9, "upper_mark_eV": -7.9}, "P 3p": {"electrons_per_atom": 4.0, "centre_eV": -3.12, "lower_mark_eV": -8.1, "upper_mark_eV": -0.7}}, "shares_within_0.3_eV_of_the_valence_band_top_percent": {"P 3p": 86, "Cd 4d": 3, "the rest": 11}, "shares_within_0.3_eV_of_the_conduction_band_bottom_percent": {"P 3p": 28, "Cd 4d": 1, "the rest": 71}, "shares_of_the_highest_filled_state_percent": {"P 3p": 90, "Cd 4d": 3, "the rest": 7}, "shares_of_the_lowest_empty_state_percent": {"P 3p": 21, "Cd 4d": 1, "the rest": 78}}, "ground_state": {"method": "r²SCAN", "program": "our DFT code", "energy_above_hull_meV_per_atom": 21, "magnetic_order": "none"}, "notes_on_the_results": {"notes": ["The rest of the states lies in shells that aren't named, such as most elements' outer s, or in no orbital, as between the atoms. At the conduction-band bottom it is so large that the named shells are a poor description. Most metals' empty p shells aren't projected on, so their neighbours' counts and shares take in part of that weight."]}, "run_times": {"this_property": ["Our DFT code, r²SCAN single point with density of states (34 atoms, 6×6×6 k-mesh, 13×13×13 k-mesh for the density of states): 15 min on 16 vCPUs (AMD EPYC)."]}}